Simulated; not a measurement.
{"formula": "Ti2PtGe2", "space_group": "C2/m", "property": "optical response and colour of a metal", "method": {"name": "r²SCAN", "program": "dft", "known_error": "In our tests on 21 metals, its reflectance near 633 nm missed the measured one by 4 percentage points in the median, but by 19 to 28 in copper, TiN and AuAl₂, and in an earlier test by 38 in VN."}, "notes": ["The spectrum is that of independent particles, without local fields or spin–orbit coupling. The free electrons' damping isn't calculated, but taken as 0.1 eV. The transitions between bands are smeared by 0.1 eV, and their lifetimes, which would smooth peaks and dips, are left out.", "A reflectance is a flat surface's at normal incidence, and the colour is that of its mirror reflection in daylight. They and ε are means over polarisations. The film is free-standing and has that mean ε, and the sunlight is AM1.5G. The sphere is far smaller than the wavelength, and a value for a range is a mean over photon energy.", "The lowest plasmon is taken as the first energy at which ε₁ rises through zero with an ε₂ under 2, or under 5 if that zero is sharp. The strongest peak of energy loss can lie far higher. Over 8 eV ε₁ often grazes zero, so the plasmon can be many eV wide, and another zero could have counted. Its energy hasn't been tested against measurement."], "structure": {"cell": {"a": 9.713, "b": 3.949, "c": 9.398, "beta": 116.04}, "sites": [["Ti", "4i", 0.011, 0, 0.1848], ["Ti", "4i", 0.175, 0, 0.6019], ["Pt", "4i", 0.2916, 0, 0.1726], ["Ge", "4i", 0.361, 0, 0.942], ["Ge", "4i", 0.447, 0, 0.6071]], "relaxed_in": "r²SCAN", "starting_structure": "a guess, made by putting other elements into a known structure and scaling its cell"}, "values": {"unscreened_plasma_energy_of_free_electrons_eV": 2.33, "least_unscreened_plasma_energy_over_polarisations_eV": 2.14, "polarisation_of_plasmon_and_onset": "in the direction in which the crystal conducts best", "lowest_plasmon_eV": 18.43, "interband_onset_eV": null, "reflectance_percent": {"450 nm": 49, "550 nm": 51, "633 nm": 54, "650 nm": 55}, "permittivity_at_633_nm": {"ε1": 1.2, "ε2": 22}, "interband_ε2": {"0.5 eV": 62, "0.75 eV": 47, "1 eV": 36, "1.25 eV": 30, "1.5 eV": 27, "2 eV": 21, "3 eV": 15, "5 eV": 11}, "colour_CIELAB": {"L*": 77, "a*": 1, "b*": 3, "C*": 3}, "sunlight_absorbed_by_an_opaque_piece_percent": 45, "daylight_through_a_10_nm_film_percent": 23, "width_of_hyperbolic_range_eV": 0.0, "absorption_of_a_small_sphere_in_water_um2_per_um3": {"400 to 700 nm": 14, "700 to 1350 nm": 4.5}, "mean_interband_ε2_from_800_to_2500_nm": 38}, "ground_state": {"method": "r²SCAN", "program": "dft", "energy_above_hull_meV_per_atom": 177, "magnetic_order": "none"}, "notes_on_the_results": {"notes": ["The free electrons' plasma energy is 2.33 eV (2.7 at 15° from a, 2.1 at 41° from c and 2.1 along b). The plasmon is given for light polarised in the direction in which the crystal conducts best. That polarisation's ε₁ first rises through zero at 0.91 eV, but with an ε₂ of 39 that is too damped to count as a plasmon. The lowest zero that is sharp, or has little loss, is the plasmon at 18.43 eV.", "For light polarised in the direction in which the crystal conducts best, the ε₂ of the transitions between bands is already over 1 at 0.3 eV, the lowest energy that is looked at, so no onset is given. A clear window, in which it stays under 1 just above the plasmon, is looked for only where the plasmon lies under 5 eV.", "At 633 nm, by axis, ε is −0.84 + 21i at 7° from a, 0.69 + 26i along b and 3.7 + 19i nearly perpendicular to the ab plane. Depending on the polarisation, the reflectance runs from 50 to 57%, a contrast of 7 points.", "The absorption of a small sphere of it in water has no strong, clear peak between 0.5 and 5 eV, but rises to 46 μm² per μm³ by 5 eV. The sphere's plasmon needs ε₁ near −3.5 and a small ε₂.", "From 1.88 eV to 3.48 eV, ε₁ is negative for one polarisation and positive for another, and that is the widest of several such stretches. But to count as hyperbolic it has to be larger in size than ε₂ in both, and no such range is 0.05 eV wide. Within that stretch it comes nearest at 2.80 eV, where ε is −2.0 + 17i along b and 4.9 + 17i at 39° from c."]}, "run_times": {"this_property": ["r²SCAN single point with independent-particle optics (10 atoms, 450 k-points, 150 bands, k·p interpolation between the k-points): 71 s on 16 vCPUs (AMD EPYC)."]}}